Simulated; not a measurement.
{"formula": "Cs2SiF6", "space_group": "Fm-3m", "property": "refractive index and optical absorption", "method": {"name": "r²SCAN by independent particles, moved to HSE06's gap, without excitons, local fields, phonons or spin–orbit coupling", "program": "our DFT code", "known_error": "In our tests on 54 crystals with direct gaps over 1.2 eV, it missed the refractive index measured below the gap by 3% on average, while Abbe numbers were about a quarter too high, and absorption near the edge was often only half the measured."}, "notes": ["The onsets rest on HSE06's gap, which is too narrow in such halides, and leave out excitons, which lower a real edge and so take back part of that error. In our tests on five, that gap lay from 1.5 eV under the measured edge of absorption to 0.3 above it.", "The remaining notes are on the crystal's structure and ground state.", "The gap of a halide in r²SCAN is typically 25 to 35% too narrow, by our tests."], "caution": "The crystal's structure or ground state is in some doubt; see the notes after the results.", "values": {"refractive_index_at_long_wavelengths": 1.42, "electronic_permittivity": 2.02, "refractive_index_at_589_nm": 1.43, "abbe_number": 110, "onset_of_direct_absorption_at_1_per_μm_eV": 9.9, "onset_above_band_gap_eV": 0.57, "onset_of_direct_absorption_at_10_per_μm_eV": 10.33, "direct_absorption_at_589_nm_per_μm": 0, "efficiency_of_an_ideal_solar_cell_0.5_μm_thick_by_direct_absorption_percent": 0.0}, "measured": ["The measured refractive index is about 1.38, the lower end of a range up to 1.39 (quoted by Rusevich et al., Materials, 2025).", "An index that is measured with visible or near-infrared light lies above its long-wavelength limit, and the more so the nearer the light is to the gap.", "Measured: refractive index 1.38 (at 589.3 nm).", "Measured: refractive index 1.391 (cubic, at 589 nm)."], "structure": {"cell": {"a": 8.885}, "sites": [["Cs", "8c", 0.25, 0.25, 0.25], ["Si", "4a", 0, 0, 0], ["F", "24e", 0.1913, 0, 0]], "relaxed_in": "r²SCAN", "starting_structure": "a measured one from the Crystallography Open Database"}, "ground_state": {"method": "r²SCAN", "program": "our DFT code", "energy_above_hull_meV_per_atom": 0, "magnetic_order": "none"}, "notes_on_the_results": {"notes": ["Every transition is moved up by 1.24 eV, which makes the least direct gap 9.33 eV, as in HSE06. That is also its band gap.", "The transition across r²SCAN's least direct gap, at Γ, is forbidden or nearly so: its Kane energy 2|p|²/m is under 0.01 eV. The first transition at that point whose mean Kane energy is 1 eV or more lies 0.60 eV higher.", "Direct absorption that is under 1 per μm, but can still matter in a thick piece, begins at the least direct gap of 9.33 eV.", "Up to 16 eV, the mean ε₂, smoothed, has peaks of 0.50 at 10.7 eV, 1.7 at 12.2 eV and 4.0 at 15.3 eV.", "The remaining notes are on the crystal's structure and ground state.", "Only estimates put some other structures of this formula higher, so one may still be lower. They rest partly on a stored DFT result in VASP's r²SCAN, shifted by a fit to the scale of our DFT code's r²SCAN, and partly on a structure that a learned potential relaxed, and DFT didn't."]}, "run_times": {"this_property": ["Our DFT code, HSE06 single point with band energies (9 atoms, 3×3×3 k-mesh, bands at 3 k-points): 9 s on 16 vCPUs (AMD EPYC).", "Our DFT code, r²SCAN single point with independent-particle optics, 2 runs (9 atoms, 5×5×5 k-mesh): 5 s (1 k-point for the optics, 28 empty bands) and 59 s (43 empty bands) on 4 vCPUs (AMD EPYC).", "Together these used 6.7 vCPU-minutes."]}}